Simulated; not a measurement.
{"formula": "RbCr2F12", "space_group": "P1", "property": "Bader charges", "method": {"name": "r²SCAN+U+rVV10 (U = 1 eV on Cr), with Bader's analysis of the density", "program": "our DFT code", "known_error": "In our tests on over 100 crystals, our DFT code's and VASP's mean charges of an element differed by 0.01 e in the median, and by about 0.3 e at most, in perchlorates, where our DFT code's match a calculation with all the electrons."}, "notes": ["Sites are numbered by element in the order of the structure's list, and are given only where an element's atoms differ by 0.05 e or more.", "A Bader charge is not an oxidation state: in a salt it's usually smaller, and in an alloy it also counts how the atoms share the space.", "Our own script averages the atoms' charges, and gives any maximum of the density on a bond between two like atoms of a non-metal or metalloid to those atoms.", "Electrons between the atoms, as in an electride, count as an atom's unless the density has a maximum there.", "The remaining notes are on the crystal's structure and ground state.", "The crystal's structure is within 0.1 Å of space group P-1.", "r²SCAN+U+rVV10 can choose the wrong magnetic order, or give one to a crystal that really has none."], "caution": "The crystal's structure or ground state is in some doubt; see the notes after the results.", "structure": {"cell": {"a": 4.846, "b": 4.826, "c": 8.802, "alpha": 78.54, "beta": 93.55, "gamma": 82.82}, "sites": [["Rb", "1a", 0, 0, 0], ["Cr", "1a", 0.3864, 0.6856, 0.7154], ["Cr", "1a", 0.6101, 0.3168, 0.2831], ["F", "1a", 0.3416, 0.1713, 0.3735], ["F", "1a", 0.1806, 0.0171, 0.681], ["F", "1a", 0.2396, 0.6144, 0.5479], ["F", "1a", 0.469, 0.2444, 1.1055], ["F", "1a", 0.4083, 0.6544, 0.2371], ["F", "1a", 0.5272, 0.7626, 0.8922], ["F", "1a", 0.5885, 0.3506, 0.7655], ["F", "1a", 0.8158, -0.0168, 0.3176], ["F", "1a", 0.7598, 0.3882, 0.4497], ["F", "1a", 0.873, 0.4638, 0.1747], ["F", "1a", 0.6562, 0.8277, 0.6223], ["F", "1a", 1.1216, 0.5387, 0.8239]], "relaxed_in": "r²SCAN+U+rVV10 (U = 1 eV on Cr)", "starting_structure": "a guess, made by putting other elements into another crystal's structure, and relaxing or resizing it with learned potentials"}, "values": {"mean_charges_e": {"Rb": 0.94, "Cr": 2.54, "F": -0.5}, "charges_of_unlike_sites_e": {"F1": -0.45, "F2": -0.49, "F3": -0.44, "F4": -0.57, "F5": -0.51, "F6": -0.57, "F7": -0.5, "F8": -0.49, "F9": -0.44, "F10": -0.55, "F11": -0.46, "F12": -0.56}, "mean_basin_volumes_Å3": {"Rb": 23.5, "Cr": 5.5, "F": 13.7}}, "ground_state": {"method": "r²SCAN+U+rVV10", "program": "our DFT code", "energy_above_hull_meV_per_atom": 12, "magnetic_order": "ferromagnetic", "kind_of_order_is_decided_in_this_method": false}, "notes_on_the_results": {"notes": ["The remaining notes are on the crystal's structure and ground state.", "The crystal's relaxation moved far from the starting structure.", "The magnetic order is undecided, since the lowest states are too close to rank with confidence.", "The ground state's Fermi level lies about 0.2 eV above a gap of about 1.5 eV, with 1 electron between them for every 15 atoms, and about 0.1 eV below a gap of about 0.4 eV, with 1 hole between them for every 15 atoms.", "The crystal comes out as a metal with its U, which suits insulators: a U favours moments, and an order of charges or orbitals that would open a gap can be missed."]}, "run_times": {"this_property": ["Our DFT code, r²SCAN+U+rVV10 single point with Bader charges (15 atoms, 528 k-points, spin-polarised): 8.2 min on 16 vCPUs (Intel Xeon)."]}}